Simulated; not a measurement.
{"formula": "Li8N2Se", "space_group": "I4_1md", "property": "lattice thermal conductivity", "of": {"temperature_K": 300}, "method": {"name": "the phonons' Boltzmann equation with three-phonon, four-phonon and isotope scattering, and wave-like tunnelling between branches, on forces from r²SCAN", "program": "The DFT code, phono3py 4.13 and FourPhonon 1.3, with our own scripts for the force constants", "known_error": "In our tests near 300 K, some in PBEsol, crystals that were too anharmonic for this method or had imaginary modes came out at 0.3 to 4 times the measured value."}, "notes": ["The crystal is taken as perfectly ordered, and any mixing of its elements on one kind of site, as in a solid solution, would usually lower the conductivity, and greatly if their masses differ widely.", "An element's sites are numbered in the order in which the structure lists them.", "Wavevectors q are in the reciprocal axes of the conventional cell.", "The remaining notes are on the crystal's structure and ground state.", "The gap in r²SCAN is typically 20 to 30% too narrow, by our tests."], "caution": "Some of these results are doubtful; see the notes after them.", "values": {"conductivity_W_per_m_K": null}, "structure": {"cell": {"a": 7.02, "c": 9.897}, "sites": [["Li", "4a", 0, 0, 0], ["Li", "4a", 0, 0, 0.4229], ["Li", "8b", 0, 0.1533, 0.1935], ["Li", "16c", 0.1881, 0.2353, 0.5584], ["N", "8b", 0, 0.2685, 0.3841], ["Se", "4a", 0, 0, 0.7349]], "relaxed_in": "r²SCAN", "starting_structure": "a calculated one from the Materials Project"}, "ground_state": {"method": "r²SCAN", "program": "dft", "energy_above_hull_meV_per_atom": 0, "magnetic_order": "none"}, "notes_on_the_results": {"notes": ["The conductivity isn't settled, since at 300 K the calculated widths of its phonons are on average 8.3% of their frequencies, and we trust this perturbation theory only up to 8%. The fitted force constants give no imaginary phonon.", "The solution itself came to 1.56 W/(m K), as a mean over directions. That and the figures below may be far off, and count as no values. In our tests, crystals that were too anharmonic mostly came out at 0.4 to 0.9 times their measured conductivities, but CuI at 4 times. The force constants were fitted to the forces in 64 randomly displaced supercells, with Born charges found by perturbation theory with r²SCAN.", "By direction, the solution came to 1.55 W/(m K) in the plane of a and b, and 1.59 along c.", "The heat capacity is 2.83 MJ/(m³ K). In displacements as large as classical thermal motion's, the cubic forces are 17% of the harmonic ones. The strongest bonds set that figure, which says little of a loosely held atom. Over all the modes, most of which carry little heat, the phonons' widths are on average 8.3% of their frequencies. Four-phonon collisions make 10% of the scattering of those that carry the heat.", "Half of the heat is carried by phonons below 58 cm⁻¹, and nine tenths below 301, in a spectrum that reaches 720 and whose widest gap runs from 596 to 633. Half is carried by free paths of over 12 nm, in modes that hold 0.35% of the heat capacity. Half is carried by phonons that are faster than 3.2 km/s, and half by those that live longer than 3.7 ps. These medians follow whichever modes still carry the heat, so more scattering can raise them.", "By frequency, in steps of 50 cm⁻¹ from zero, the shares of the heat are 40, 37, 3, 4, 3, 3, 2, 3 and 2%, with 4% above 450. By branch, counted from the lowest at each wavevector, the first 6 carry 21, 28, 26, 0, 1 and 0%, and the other 60 together 23%.", "These are the 8 modes with the largest shares of the heat on this mesh of 250 wavevectors, each with its number of equivalent wavevectors, its frequency, speed and lifetime, and their joint share: branch 2 at q = (1/5, 0, 0), ×4, 39 cm⁻¹, 3.9 km/s, 8.5 ps, 9.2%; branch 3 at q = (0, 0, 1/5), ×2, 45 cm⁻¹, 6.3 km/s, 10 ps, 8.9%; branch 3 at q = (1/5, 0, 0), ×4, 61 cm⁻¹, 4.8 km/s, 4.6 ps, 7.6%; branch 2 at q = (1/5, 0, 1/5), ×8, 46 cm⁻¹, 3.4 km/s, 4.7 ps, 6.0%; branch 3 at q = (1/5, 0, 1/5), ×8, 70 cm⁻¹, 3.8 km/s, 3.0 ps, 4.9%; branch 1 at q = (1/5, 0, 1/5), ×8, 43 cm⁻¹, 3.2 km/s, 3.8 ps, 4.5%; branch 1 at q = (1/5, 0, 0), ×4, 37 cm⁻¹, 3.7 km/s, 4.5 ps, 4.2%; branch 2 at q = (0, 0, 1/5), ×2, 26 cm⁻¹, 3.7 km/s, 10 ps, 3.0%. The modes nearest Γ also stand for the longer waves that the mesh misses, so their shares, and those of the lowest frequencies, depend on the mesh.", "It would be 6% higher without four-phonon scattering, 1% higher with one isotope of each element, and the same by relaxation times. Tunnelling between modes gives 49% of it, or 0.77 W/(m K), which is left out of the shares of the heat above. Our own correction for the longest sound waves, which phono3py's mesh samples poorly, gives 11% of the conductivity. In grains of 100 nm, whose walls scatter every phonon, it is 1.43 W/(m K), or 92% as much. That includes 0.77 W/(m K) of tunnelling, which was calculated again with the walls' scattering added to the modes' widths. Of the heat in those grains, tunnelling aside, half is carried below 60 cm⁻¹ and nine tenths below 339, and the lowest three branches carry 71%. Tunnelling isn't calculated again for the mean values without four-phonon scattering and with one isotope of each element, but is held at 0.77 W/(m K).", "By the fitted force constants, the lowest optical mode at Γ is 86 cm⁻¹, moving the atoms mostly perpendicular to c, with 71% of its kinetic energy on Se and 24% on Li (16% on Li1); and the lowest mode of the waves that double the cell, at the zone-boundary point q = (0, 0, 1), is 70 cm⁻¹, moving the atoms mostly perpendicular to c, with 95% of its kinetic energy on Se. A mode can be low because its atoms are heavy, so these shares needn't show which atom is held most loosely.", "At 300 K its phonons are strongly damped. Heat then also shifts their frequencies, which is left out, and can change the value by a third or more.", "A separate calculation of its harmonic spectrum, by frozen waves, found no imaginary mode at its own wavevectors."]}, "run_times": {"this_property": ["Drawing of randomly displaced supercells: 2 s on 4 vCPUs (Intel Xeon).", "r²SCAN single point, 46 runs: from 6 s (88 atoms, 4 k-points) to 23 s (110 atoms, 9 k-points) on 16 vCPUs, summing to 7.6 min.", "r²SCAN single point, 22 runs: from 12 s (88 atoms, 2 k-points) to 21 s (66 atoms, 4 k-points) on 4 vCPUs (AMD EPYC), summing to 5.9 min.", "r²SCAN DFPT permittivity and Born charges with their ground state (22 atoms, 75 k-points, further k-points of its own for the field's response): 12 s on 16 vCPUs (AMD EPYC).", "phono3py and FourPhonon, phonon Boltzmann transport with three-phonon scattering and randomly sampled four-phonon processes, after a fit of force constants to given forces (22 atoms, 250 three-phonon q-points): 2.9 min on 16 vCPUs (Intel Xeon).", "Together these used 3.2 vCPU-hours."]}}